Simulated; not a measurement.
{"material": "amorphous Hf₀.₉Mg₀.₁O₁.₉ on Ge", "family": "amorphous insulators on silicon, germanium and other cubic channels", "design": {"channel": "Ge", "host": "Hf", "guest": "Mg", "share": 0.1, "nitrogen": 0}, "what": "one periodic stack of amorphous Hf₀.₉Mg₀.₁O₁.₉ and Ge(001), with two interfaces", "formula": "Hf38Mg4Ge88O96", "method": "A stack is periodic, with two abrupt interfaces on Ge(001), and has no native oxide, interlayer, hydrogen or fixed charge. The insulator has just enough extra anions to take the electrons of the faces' cut bonds. The insulator was melted and quenched between the faces by the learned potential PET-MAD, with every mass set to 25 u, under restraints that keep the channel whole, its back bonds free of anions, the anions apart and the film unpolarised. Then r²SCAN relaxed it for up to about eight steps at one k-point, with the channel's inner planes held, and lined up the two sides by the potentials at their atoms. The insulator's edges are medians over 6 cells of the glass alone, which PET-MAD quenched and r²SCAN relaxed. They are from PBE0 with 1/ε∞ of exact exchange, in one snapshot of PET-MAD's zero-point and 300 K vibrations. The channel's edges are HSE06's at r²SCAN's lattice, with the valence edge raised as spin–orbit coupling raises r²SCAN's. The code is our DFT code, but for the channel's lattice and spin–orbit shift and the glass's ε∞, which are VASP's.", "check_against_measurements": {"summary": "This method failed its check, against internal photoemission from one group on 12 channels and photoemission from seven groups on silicon. Between channels, a change in the insulator's conduction edge over the channel's valence edge was 0.68 eV off (root mean square), where 0.5 was allowed and predicting no change gives 0.70. A change of insulator was 0.69 eV off for electrons, against 0.64, and 0.87 for holes, against 0.92. Without silica, both were about twice as far off as predicting no change. Against internal photoemission, the conduction edges of insulators other than silica lay 0.5 eV too low on silicon, on average, and 0.5 eV too high on germanium. Barriers for holes were 0.7 eV too high on average, and Al₂O₃'s and HfO₂'s on silicon 0.9 to 2.3 eV too high. Nine of the alloy channels weren't compared, SiGe among them. The channel's gap, which the barrier for electrons subtracts, is unchecked, as are the density, the permittivity and the bonds.", "properties": {}}, "caveats": ["The potential feels no long-range field, and it sets where the ions near the interface end up, and so the interface's dipole. Melting eight pairs again in r²SCAN moved their mean barriers by up to 0.7 eV, and the standard errors leave that out.", "A stack has a gap if r²SCAN gives it over 0.3 eV at its one k-point. The others are averaged in, and the mean is unsound if they are the majority.", "By our own rule, a cell is partly crystallised if its cations' strongest Bragg peak is over half a perfect crystal's. Glassy ones have 0.15 to 0.4 of it, and some lie between.", "The hybrid's gaps of these glasses can miss those of real films by about 2 eV either way. Silica's is 9.9 eV against a measured 8.9 (Afanas'ev and Stesmans, 2000)."], "against_photoemission": "This very pair wasn't compared. In the check's HfO₂ on Ge, the insulator's conduction edge over the channel's valence edge is 0.52 eV above one group's measured value, and the barrier for holes is within 0.1 eV of what follows from that group's gap of the insulator. This design may miss by another amount.", "this_stack": {"electron_barrier_ev": 3.012, "hole_barrier_ev": 2.363, "r2scan_gap_at_one_k_point_ev": 0.351}, "mean_of_all_stacks": {"electron_barrier_ev": 2.635, "hole_barrier_ev": 2.74, "percent_with_a_gap": 90.0}, "partly_crystallised": false, "strongest_bragg_peak_of_the_cations": 0.255, "mean_atom_of_the_channel_faces": {"bonds_to_insulator_anions": 2.0, "bonds_to_insulator_cations": 0.0, "bonds_along_the_face": 0.125, "share_with_under_four_bonds": 0.0}, "largest_force_left_ev_angstrom": 0.416, "quench_ps": 13.8, "structure_from_learned_potential": {"lattice_angstrom": [[11.361, 0.0, 0.0], [0.0, 11.361, 0.0], [0.0, 0.0, 30.385]], "sites_fractional": [["Ge", 0.9984, 0.9891, 0.464], ["Ge", 0.2715, 0.289, 0.457], ["Ge", 0.0598, 0.5632, 0.4653], ["Ge", 0.2098, 0.7226, 0.4553], ["Ge", 0.4919, 0.0226, 0.4646], ["Ge", 0.7112, 0.2306, 0.4755], ["Ge", 0.4815, 0.5019, 0.4619], ["Ge", 0.7855, 0.7779, 0.4731], ["Ge", 0.1195, 0.3941, 0.4184], ["Ge", 0.3728, 0.136, 0.4141], ["Ge", 0.1213, 0.8785, 0.4134], ["Ge", 0.3708, 0.6319, 0.4148], ["Ge", 0.6286, 0.3812, 0.4234], ["Ge", 0.8704, 0.1347, 0.427], ["Ge", 0.6241, 0.875, 0.4271], ["Ge", 0.8824, 0.632, 0.4242], ["Ge", 0.997, 0.253, 0.3768], ["Ge", 0.2518, 0.0031, 0.3719], ["Ge", 0.9965, 0.7491, 0.3714], ["Ge", 0.2512, 0.5023, 0.3704], ["Ge", 0.5079, 0.2581, 0.3729], ["Ge", 0.7494, 0.0026, 0.3778], ["Ge", 0.5057, 0.7562, 0.3749], ["Ge", 0.7565, 0.5034, 0.377], ["Ge", 0.125, 0.125, 0.3272], ["Ge", 0.375, 0.375, 0.3272], ["Ge", 0.125, 0.625, 0.3272], ["Ge", 0.375, 0.875, 0.3272], ["Ge", 0.625, 0.125, 0.3272], ["Ge", 0.875, 0.375, 0.3272], ["Ge", 0.625, 0.625, 0.3272], ["Ge", 0.875, 0.875, 0.3272], ["Ge", 0.0, 0.0, 0.2804], ["Ge", 0.25, 0.25, 0.2804], ["Ge", 0.0, 0.5, 0.2804], ["Ge", 0.25, 0.75, 0.2804], ["Ge", 0.5, 0.0, 0.2804], ["Ge", 0.75, 0.25, 0.2804], ["Ge", 0.5, 0.5, 0.2804], ["Ge", 0.75, 0.75, 0.2804], ["Ge", 0.125, 0.375, 0.2337], ["Ge", 0.375, 0.125, 0.2337], ["Ge", 0.125, 0.875, 0.2337], ["Ge", 0.375, 0.625, 0.2337], ["Ge", 0.625, 0.375, 0.2337], ["Ge", 0.875, 0.125, 0.2337], ["Ge", 0.625, 0.875, 0.2337], ["Ge", 0.875, 0.625, 0.2337], ["Ge", 0.0, 0.25, 0.1869], ["Ge", 0.25, 0.0, 0.1869], ["Ge", 0.0, 0.75, 0.1869], ["Ge", 0.25, 0.5, 0.1869], ["Ge", 0.5, 0.25, 0.1869], ["Ge", 0.75, 0.0, 0.1869], ["Ge", 0.5, 0.75, 0.1869], ["Ge", 0.75, 0.5, 0.1869], ["Ge", 0.125, 0.125, 0.1402], ["Ge", 0.375, 0.375, 0.1402], ["Ge", 0.125, 0.625, 0.1402], ["Ge", 0.375, 0.875, 0.1402], ["Ge", 0.625, 0.125, 0.1402], ["Ge", 0.875, 0.375, 0.1402], ["Ge", 0.625, 0.625, 0.1402], ["Ge", 0.875, 0.875, 0.1402], ["Ge", 0.006, 0.9959, 0.093], ["Ge", 0.256, 0.2467, 0.0907], ["Ge", 0.9958, 0.5008, 0.0927], ["Ge", 0.2584, 0.7415, 0.0925], ["Ge", 0.5006, 0.0001, 0.0891], ["Ge", 0.7589, 0.2442, 0.0923], ["Ge", 0.5066, 0.4915, 0.0934], ["Ge", 0.7472, 0.752, 0.0912], ["Ge", 0.1194, 0.3717, 0.0478], ["Ge", 0.3838, 0.1251, 0.0384], ["Ge", 0.1511, 0.8856, 0.0483], ["Ge", 0.3772, 0.6041, 0.0455], ["Ge", 0.6394, 0.3729, 0.0466], ["Ge", 0.8774, 0.1125, 0.0442], ["Ge", 0.6234, 0.8734, 0.0395], ["Ge", 0.8722, 0.6257, 0.0451], ["Ge", 0.0233, 0.2225, 0.0013], ["Ge", 0.2417, 0.0171, 0.9831], ["Ge", 0.0053, 0.7686, 0.0099], ["Ge", 0.2525, 0.472, 0.9972], ["Ge", 0.5525, 0.229, 0.9958], ["Ge", 0.7748, 0.9774, 0.9903], ["Ge", 0.4999, 0.7261, 0.9961], ["Ge", 0.7223, 0.528, 0.9973], ["O", 0.0633, 0.7344, 0.957], ["Hf", 0.0387, 0.3376, 0.7856], ["O", 0.8228, 0.1194, 0.7967], ["O", 0.4346, 0.8732, 0.6562], ["O", 0.08, 0.5539, 0.5222], ["O", 0.5581, 0.7249, 0.7274], ["Hf", 0.8007, 0.2967, 0.6843], ["Hf", 0.6236, 0.5235, 0.6563], ["O", 0.3455, 0.7409, 0.5877], ["O", 0.6618, 0.7483, 0.8805], ["O", 0.6684, 0.2548, 0.7412], ["O", 0.4962, 0.3082, 0.5862], ["O", 0.4697, 0.5354, 0.794], ["O", 0.9927, 0.643, 0.7003], ["Hf", 0.7746, 0.2963, 0.8178], ["O", 0.7616, 0.4856, 0.7022], ["Hf", 0.0127, 0.5518, 0.6405], ["O", 0.249, 0.19, 0.5866], ["O", 0.6485, 0.1193, 0.97], ["O", 0.9116, 0.8758, 0.9822], ["O", 0.5094, 0.1749, 0.6791], ["Hf", 0.2262, 0.7289, 0.9272], ["Hf", 0.2012, 0.6478, 0.5612], ["O", 0.3957, 0.3755, 0.877], ["O", 0.2792, 0.3384, 0.9688], ["O", 0.7812, 0.962, 0.9308], ["O", 0.4542, 0.5673, 0.6362], ["O", 0.6925, 0.6932, 0.6563], ["O", 0.0846, 0.1577, 0.8042], ["O", 0.609, 0.1134, 0.4821], ["O", 0.5291, 0.0743, 0.5934], ["O", 0.3315, 0.8443, 0.775], ["O", 0.8688, 0.6935, 0.9134], ["O", 0.3145, 0.6404, 0.8696], ["Hf", 0.6668, 0.0819, 0.9007], ["O", 0.0165, 0.5156, 0.7751], ["Hf", 0.1774, 0.9322, 0.7468], ["O", 0.9511, 0.3221, 0.8447], ["O", 0.25, 0.6081, 0.7922], ["O", 0.5104, 0.3333, 0.9538], ["Hf", 0.8539, 0.0031, 0.6391], ["O", 0.8019, 0.6263, 0.8274], ["Hf", 0.6494, 0.2239, 0.5882], ["O", 0.103, 0.7622, 0.8776], ["Mg", 0.9549, 0.799, 0.7279], ["O", 0.1057, 0.4153, 0.6086], ["O", 0.8922, 0.6269, 0.6052], ["O", 0.3252, 0.068, 0.6555], ["Hf", 0.2626, 0.2039, 0.7846], ["O", 0.421, 0.7528, 0.9432], ["O", 0.7643, 0.7132, 0.5227], ["O", 0.5175, 0.58, 0.5077], ["O", 0.2902, 0.0699, 0.7421], ["O", 0.5164, 0.0405, 0.7644], ["Hf", 0.329, 0.4709, 0.8278], ["O", 0.8774, 0.3383, 0.7594], ["O", 0.8795, 0.8761, 0.8445], ["Hf", 0.9945, 0.2132, 0.8934], ["Hf", 0.8349, 0.5397, 0.759], ["Hf", 0.7467, 0.5841, 0.8905], ["O", 0.1657, 0.4892, 0.6891], ["O", 0.0029, 0.9621, 0.7521], ["Hf", 0.456, 0.9587, 0.8181], ["O", 0.8069, 0.7167, 0.7524], ["O", 0.3141, 0.5189, 0.5582], ["Hf", 0.1286, 0.316, 0.6673], ["Hf", 0.212, 0.7654, 0.8259], ["O", 0.3062, 0.3354, 0.6564], ["Hf", 0.1602, 0.0104, 0.6366], ["Hf", 0.701, 0.8105, 0.7056], ["Mg", 0.2959, 0.749, 0.6537], ["O", 0.9533, 0.376, 0.6698], ["O", 0.1927, 0.3675, 0.8199], ["O", 0.18, 0.2026, 0.8917], ["Hf", 0.7465, 0.7218, 0.5894], ["O", 0.0206, 0.0332, 0.8828], ["Hf", 0.45, 0.9085, 0.5932], ["O", 0.557, 0.5483, 0.8864], ["Hf", 0.4896, 0.7099, 0.881], ["Hf", 0.2122, 0.0209, 0.8803], ["Hf", 0.7373, 0.7914, 0.8194], ["Mg", 0.3512, 0.4909, 0.6791], ["Hf", 0.2439, 0.0772, 0.5351], ["O", 0.2222, 0.2499, 0.5093], ["O", 0.2286, 0.7604, 0.5101], ["O", 0.6316, 0.9724, 0.6935], ["O", 0.1483, 0.9391, 0.8199], ["Mg", 0.2254, 0.3633, 0.5651], ["O", 0.0052, 0.9793, 0.6101], ["O", 0.0976, 0.0315, 0.5046], ["O", 0.1438, 0.6664, 0.6228], ["O", 0.6432, 0.5656, 0.5899], ["O", 0.3959, 0.008, 0.5102], ["O", 0.7988, 0.1792, 0.8799], ["O", 0.969, 0.2804, 0.9511], ["Hf", 0.1373, 0.6018, 0.7365], ["O", 0.3316, 0.0745, 0.9341], ["O", 0.2302, 0.5734, 0.9547], ["O", 0.597, 0.2875, 0.8266], ["O", 0.181, 0.8822, 0.6835], ["O", 0.3338, 0.8671, 0.8652], ["O", 0.1538, 0.2881, 0.7377], ["O", 0.7215, 0.9093, 0.7699], ["O", 0.1965, 0.9117, 0.9381], ["O", 0.5159, 0.7745, 0.817], ["O", 0.3903, 0.3788, 0.4736], ["O", 0.7573, 0.4751, 0.9458], ["Hf", 0.3488, 0.2482, 0.921], ["O", 0.1146, 0.1099, 0.9776], ["O", 0.3341, 0.0908, 0.8342], ["Hf", 0.9453, 0.8388, 0.9132], ["O", 0.8583, 0.876, 0.6856], ["O", 0.8923, 0.8896, 0.4846], ["Hf", 0.4011, 0.2128, 0.6278], ["O", 0.7902, 0.1671, 0.6221], ["O", 0.7275, 0.265, 0.5306], ["O", 0.5239, 0.1852, 0.8975], ["O", 0.6823, 0.3553, 0.6384], ["O", 0.5108, 0.4592, 0.7073], ["O", 0.1088, 0.766, 0.7653], ["Hf", 0.5785, 0.3622, 0.8885], ["Hf", 0.7044, 0.0764, 0.7452], ["Hf", 0.5534, 0.3807, 0.7632], ["O", 0.7025, 0.4549, 0.7867], ["O", 0.7428, 0.4118, 0.8693], ["O", 0.0894, 0.1481, 0.6641], ["O", 0.7651, 0.8939, 0.6023], ["O", 0.3871, 0.3276, 0.7817], ["O", 0.6003, 0.9762, 0.8538], ["Hf", 0.4264, 0.6849, 0.7609], ["O", 0.2657, 0.9566, 0.5826], ["O", 0.5601, 0.7826, 0.5724], ["Hf", 0.4532, 0.0233, 0.6988], ["Hf", 0.4775, 0.6155, 0.5724], ["Hf", 0.9658, 0.0179, 0.812], ["O", 0.6194, 0.6383, 0.9764], ["O", 0.3104, 0.6545, 0.71], ["O", 0.8249, 0.1211, 0.7009]]}, "structure_after_r2scan": {"lattice_angstrom": [[11.361, 0.0, 0.0], [0.0, 11.361, 0.0], [0.0, 0.0, 30.385]], "sites_fractional": [["Ge", 0.995, 0.9796, 0.4675], ["Ge", 0.2721, 0.2764, 0.4649], ["Ge", 0.0525, 0.5544, 0.4661], ["Ge", 0.2056, 0.712, 0.4593], ["Ge", 0.4965, 0.0249, 0.4679], ["Ge", 0.7101, 0.2341, 0.4758], ["Ge", 0.4785, 0.4943, 0.465], ["Ge", 0.782, 0.7728, 0.475], ["Ge", 0.1216, 0.3833, 0.4224], ["Ge", 0.3723, 0.1324, 0.4165], ["Ge", 0.1235, 0.8737, 0.4164], ["Ge", 0.3703, 0.63, 0.4173], ["Ge", 0.6257, 0.3796, 0.4222], ["Ge", 0.8699, 0.1297, 0.4282], ["Ge", 0.6246, 0.8764, 0.4283], ["Ge", 0.8792, 0.6291, 0.4243], ["Ge", 0.9968, 0.2503, 0.3777], ["Ge", 0.2504, 0.0008, 0.3733], ["Ge", 0.9965, 0.7484, 0.3731], ["Ge", 0.2496, 0.4982, 0.3733], ["Ge", 0.5042, 0.2552, 0.3739], ["Ge", 0.7491, 0.0012, 0.3785], ["Ge", 0.5046, 0.7547, 0.376], ["Ge", 0.7543, 0.5024, 0.3765], ["Ge", 0.125, 0.125, 0.3272], ["Ge", 0.375, 0.375, 0.3272], ["Ge", 0.125, 0.625, 0.3272], ["Ge", 0.375, 0.875, 0.3272], ["Ge", 0.625, 0.125, 0.3272], ["Ge", 0.875, 0.375, 0.3272], ["Ge", 0.625, 0.625, 0.3272], ["Ge", 0.875, 0.875, 0.3272], ["Ge", 0.0, 0.0, 0.2804], ["Ge", 0.25, 0.25, 0.2804], ["Ge", 0.0, 0.5, 0.2804], ["Ge", 0.25, 0.75, 0.2804], ["Ge", 0.5, 0.0, 0.2804], ["Ge", 0.75, 0.25, 0.2804], ["Ge", 0.5, 0.5, 0.2804], ["Ge", 0.75, 0.75, 0.2804], ["Ge", 0.125, 0.375, 0.2337], ["Ge", 0.375, 0.125, 0.2337], ["Ge", 0.125, 0.875, 0.2337], ["Ge", 0.375, 0.625, 0.2337], ["Ge", 0.625, 0.375, 0.2337], ["Ge", 0.875, 0.125, 0.2337], ["Ge", 0.625, 0.875, 0.2337], ["Ge", 0.875, 0.625, 0.2337], ["Ge", 0.0, 0.25, 0.1869], ["Ge", 0.25, 0.0, 0.1869], ["Ge", 0.0, 0.75, 0.1869], ["Ge", 0.25, 0.5, 0.1869], ["Ge", 0.5, 0.25, 0.1869], ["Ge", 0.75, 0.0, 0.1869], ["Ge", 0.5, 0.75, 0.1869], ["Ge", 0.75, 0.5, 0.1869], ["Ge", 0.125, 0.125, 0.1402], ["Ge", 0.375, 0.375, 0.1402], ["Ge", 0.125, 0.625, 0.1402], ["Ge", 0.375, 0.875, 0.1402], ["Ge", 0.625, 0.125, 0.1402], ["Ge", 0.875, 0.375, 0.1402], ["Ge", 0.625, 0.625, 0.1402], ["Ge", 0.875, 0.875, 0.1402], ["Ge", 0.0051, 0.9959, 0.094], ["Ge", 0.2545, 0.2467, 0.0911], ["Ge", 0.9961, 0.5008, 0.0937], ["Ge", 0.2576, 0.7403, 0.0933], ["Ge", 0.4988, 0.0019, 0.0898], ["Ge", 0.7587, 0.2441, 0.0946], ["Ge", 0.5072, 0.4916, 0.0949], ["Ge", 0.7443, 0.7537, 0.0931], ["Ge", 0.1147, 0.369, 0.048], ["Ge", 0.3819, 0.127, 0.0383], ["Ge", 0.1444, 0.8794, 0.0494], ["Ge", 0.3753, 0.6001, 0.0468], ["Ge", 0.6398, 0.3728, 0.0495], ["Ge", 0.8716, 0.1108, 0.0463], ["Ge", 0.6173, 0.8702, 0.041], ["Ge", 0.8693, 0.6279, 0.0486], ["Ge", 0.0143, 0.2188, 0.0034], ["Ge", 0.236, 0.01, 0.9891], ["Ge", 0.9939, 0.7702, 0.0119], ["Ge", 0.2537, 0.4648, 1.0], ["Ge", 0.5503, 0.2366, 0.9977], ["Ge", 0.7615, 0.9798, 0.9942], ["Ge", 0.4985, 0.7183, 0.9979], ["Ge", 0.727, 0.5263, 0.0014], ["O", 0.0447, 0.7242, 0.9597], ["Hf", 0.017, 0.3411, 0.793], ["O", 0.8009, 0.1124, 0.7973], ["O", 0.3998, 0.8528, 0.6649], ["O", 0.0606, 0.5446, 0.5233], ["O", 0.5524, 0.6938, 0.7336], ["Hf", 0.79, 0.3073, 0.7019], ["Hf", 0.6091, 0.5171, 0.6643], ["O", 0.324, 0.7094, 0.5945], ["O", 0.6416, 0.7492, 0.8844], ["O", 0.6509, 0.2484, 0.7516], ["O", 0.4998, 0.28, 0.5913], ["O", 0.4449, 0.5293, 0.7987], ["O", 0.9869, 0.638, 0.7005], ["Hf", 0.7482, 0.2864, 0.8238], ["O", 0.7408, 0.4903, 0.7131], ["Hf", 0.9875, 0.5365, 0.6437], ["O", 0.2208, 0.1532, 0.5942], ["O", 0.6416, 0.1175, 0.9754], ["O", 0.9008, 0.8799, 0.9854], ["O", 0.4932, 0.1542, 0.6858], ["Hf", 0.2085, 0.7221, 0.9308], ["Hf", 0.1836, 0.6223, 0.5643], ["O", 0.3691, 0.376, 0.8836], ["O", 0.2948, 0.3308, 0.9732], ["O", 0.7588, 0.9612, 0.935], ["O", 0.4416, 0.547, 0.6429], ["O", 0.6744, 0.6833, 0.6586], ["O", 0.0491, 0.1601, 0.8191], ["O", 0.6013, 0.1264, 0.4893], ["O", 0.4598, 0.0369, 0.5977], ["O", 0.3135, 0.8396, 0.7779], ["O", 0.8477, 0.7006, 0.914], ["O", 0.2935, 0.637, 0.8741], ["Hf", 0.6442, 0.0812, 0.9057], ["O", 0.995, 0.5166, 0.7801], ["Hf", 0.1559, 0.9286, 0.7475], ["O", 0.9215, 0.3293, 0.8499], ["O", 0.2268, 0.6044, 0.797], ["O", 0.5504, 0.3561, 0.9599], ["Hf", 0.818, 0.9971, 0.636], ["O", 0.778, 0.6217, 0.8326], ["Hf", 0.6684, 0.2804, 0.5881], ["O", 0.0869, 0.7689, 0.8816], ["Mg", 0.9422, 0.797, 0.725], ["O", 0.0826, 0.3979, 0.616], ["O", 0.8653, 0.5993, 0.6079], ["O", 0.2954, 0.0603, 0.668], ["Hf", 0.2357, 0.1971, 0.7946], ["O", 0.4116, 0.7491, 0.9477], ["O", 0.7487, 0.7041, 0.5233], ["O", 0.5072, 0.5612, 0.5139], ["O", 0.2739, 0.0616, 0.7546], ["O", 0.5011, 0.0357, 0.7694], ["Hf", 0.3038, 0.4709, 0.8337], ["O", 0.8537, 0.3392, 0.767], ["O", 0.8562, 0.8754, 0.8478], ["Hf", 0.9724, 0.2041, 0.8926], ["Hf", 0.8115, 0.5401, 0.7709], ["Hf", 0.7267, 0.5817, 0.8973], ["O", 0.1699, 0.4618, 0.7035], ["O", 0.9838, 0.9626, 0.7548], ["Hf", 0.43, 0.9583, 0.8217], ["O", 0.7982, 0.7153, 0.7568], ["O", 0.2953, 0.4915, 0.5646], ["Hf", 0.1157, 0.3039, 0.675], ["Hf", 0.1901, 0.7644, 0.8279], ["O", 0.2875, 0.3175, 0.6499], ["Hf", 0.1374, 0.0148, 0.637], ["Hf", 0.6838, 0.7981, 0.7092], ["Mg", 0.2534, 0.7399, 0.658], ["O", 0.9443, 0.3741, 0.6821], ["O", 0.1669, 0.3663, 0.8283], ["O", 0.157, 0.1902, 0.8976], ["Hf", 0.7238, 0.7002, 0.5898], ["O", 0.9997, 0.0197, 0.8896], ["Hf", 0.4202, 0.8698, 0.6008], ["O", 0.5369, 0.5509, 0.8922], ["Hf", 0.4712, 0.7124, 0.8836], ["Hf", 0.1892, 0.0048, 0.8867], ["Hf", 0.7168, 0.7885, 0.8228], ["Mg", 0.3386, 0.4634, 0.6821], ["Hf", 0.2443, 0.0512, 0.5395], ["O", 0.238, 0.23, 0.5182], ["O", 0.2263, 0.7375, 0.5151], ["O", 0.6029, 0.9522, 0.6977], ["O", 0.1292, 0.9392, 0.8229], ["Mg", 0.2174, 0.3354, 0.5798], ["O", 0.977, 0.988, 0.6137], ["O", 0.0958, 0.0206, 0.508], ["O", 0.1193, 0.6455, 0.625], ["O", 0.6268, 0.5295, 0.5955], ["O", 0.3899, 0.9911, 0.5081], ["O", 0.7819, 0.1667, 0.8818], ["O", 0.9568, 0.2626, 0.9523], ["Hf", 0.1216, 0.5958, 0.7398], ["O", 0.3143, 0.0624, 0.9389], ["O", 0.2208, 0.5672, 0.9591], ["O", 0.5734, 0.2712, 0.835], ["O", 0.1458, 0.8761, 0.6852], ["O", 0.3134, 0.8608, 0.8692], ["O", 0.1259, 0.2669, 0.7478], ["O", 0.6995, 0.9044, 0.7734], ["O", 0.1832, 0.9005, 0.9458], ["O", 0.4973, 0.7742, 0.8193], ["O", 0.3884, 0.3722, 0.4764], ["O", 0.786, 0.4907, 0.9515], ["Hf", 0.3197, 0.2339, 0.9209], ["O", 0.1125, 0.1067, 0.9865], ["O", 0.3142, 0.0902, 0.845], ["Hf", 0.9283, 0.8417, 0.9157], ["O", 0.8314, 0.8783, 0.688], ["O", 0.8923, 0.8784, 0.4893], ["Hf", 0.3983, 0.1786, 0.6311], ["O", 0.7354, 0.1343, 0.6051], ["O", 0.735, 0.3019, 0.5259], ["O", 0.498, 0.1887, 0.9105], ["O", 0.6945, 0.3556, 0.6485], ["O", 0.4943, 0.4352, 0.7128], ["O", 0.0904, 0.7646, 0.7681], ["Hf", 0.5511, 0.3654, 0.8936], ["Hf", 0.6799, 0.0687, 0.7454], ["Hf", 0.5279, 0.3711, 0.7712], ["O", 0.6751, 0.4469, 0.7954], ["O", 0.7165, 0.4062, 0.8777], ["O", 0.0695, 0.1394, 0.6738], ["O", 0.7508, 0.8674, 0.6028], ["O", 0.361, 0.3185, 0.7901], ["O", 0.5651, 0.9763, 0.8622], ["Hf", 0.4085, 0.679, 0.7637], ["O", 0.2418, 0.9263, 0.5871], ["O", 0.5413, 0.7478, 0.5803], ["Hf", 0.4264, 0.0056, 0.7058], ["Hf", 0.4584, 0.5846, 0.5784], ["Hf", 0.9425, 0.012, 0.8145], ["O", 0.6193, 0.6313, 0.9788], ["O", 0.2891, 0.6526, 0.7144], ["O", 0.7868, 0.128, 0.6961]]}, "definitions": "The barrier for holes is the channel's valence edge less the insulator's, and that for electrons is the insulator's conduction edge less the channel's. By our own rule, the glass's valence edge passes over one filled level for every 20 anions, which in oxides usually puts it 0.2 to 0.7 eV under the highest, and with nitrogen can put it further. Its conduction edge passes over up to as many empty levels that are spread over fewer than ten atoms.", "run_times": ["r²SCAN and HSE06 on the channel's crystal in our DFT code (8 atoms): 44 s on 16 vCPUs (Intel Xeon).", "melt, quench and vibrations of the glass with PET-MAD, 6 runs (104 atoms): 1,799 to 2,653 s each on 4 vCPUs (AMD EPYC).", "r²SCAN relaxation of the glass in our DFT code, 6 runs (104 atoms): 200 to 712 s each on 16 vCPUs (AMD EPYC).", "levels of the glass in our DFT code, once with HSE06 and twice with dielectric-dependent PBE0, 6 runs (104 atoms): 451 to 629 s each on 16 vCPUs (AMD EPYC).", "melt and quench of the insulator on the channel with PET-MAD, 10 runs (226 atoms): 525 to 1,452 s each on 16 vCPUs (AMD EPYC, Intel Xeon).", "r²SCAN relaxation of the stack in our DFT code, 10 runs (226 atoms): 323 to 952 s each on 16 vCPUs (Intel Xeon)."]}